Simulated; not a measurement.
{"formula": "MnTiO3", "space_group": "Cmcm", "property": "magnetocrystalline anisotropy and orbital moments", "method": {"name": "r²SCAN with spin–orbit coupling, in the projected form, by second variation", "program": "dft", "known_error": "On insulators with first-row d³ or high-spin d⁵ ions in our tests, it missed the measured anisotropy by up to 0.35 meV per magnetic atom. On eight of those in the DFT code, second variation missed by up to 0.13 meV, which was half of that crystal's measured value, and gave the wrong sign for one with a tiny anisotropy. r²SCAN has no unique form for spins that can tilt. On 60 random magnets with small cells, in the DFT code but with older PAW data and coarser k-meshes, the spin–orbit part in its multicollinear form, which we trust less, differed from the projected form's by a median of 21%, and had the other sign for 6. In the projected form, second variation came within 10% of self-consistent runs for 56 of the 58 of those that had both."}, "notes": ["The anisotropy is for 0 K, and includes the dipolar energy.", "An element's sites are numbered as they come in the structure.", "The remaining notes are on the crystal's structure and ground state.", "In our tests on oxides of divalent Mn or Ni, the gap in r²SCAN with a U was mostly too narrow, by up to 1.8 eV.", "r²SCAN+U can choose the wrong magnetic order, or give one to a crystal that really has none."], "caution": "Some of these results are doubtful; see the notes after them.", "values": {"anisotropy_constant_MJ_per_m3": 0.11, "anisotropy_energy_meV_per_magnetic_atom": 0.054, "easy_axis": "c", "hard_axis": "b", "direction_is_clear_of_the_known_error": false}, "structure": {"cell": {"a": 5.413, "b": 10.552, "c": 5.358}, "sites": [["Mn", "4c", 0, 0.087, 0.25], ["Ti", "4c", 0, 0.4352, 0.25], ["O", "4c", 0, 0.2733, 0.25], ["O", "8e", 0.2652, 0, 0]], "relaxed_in": "r²SCAN+U (U = 1.7 eV on Mn and 1.4 eV on Ti)", "starting_structure": "a calculated one from the Open Quantum Materials Database"}, "ground_state": {"method": "r²SCAN+U", "program": "dft", "energy_above_hull_meV_per_atom": 86, "magnetic_order": "antiferromagnetic"}, "notes_on_the_results": {"notes": ["In the calculated order, spins are parallel out to 3.25 Å, and opposed in all of the Mn–Mn pairs at 5.13 Å and in none at 5.36 Å. The real crystal's pattern can be another.", "Spin–orbit coupling is added to the collinear state by second variation. In r²SCAN the spin moments within atomic spheres are Mn ±3.96, O2 ±0.06 μB. This calculation leaves out the U, so its moments and gap differ from the ground state's. Without spin–orbit coupling, and on a rough k-mesh, the gap is about 1.5 eV.", "The easiest direction comes out as c. Spins along a cost 0.054 meV per magnetic atom more, and along b, the hardest, 0.177. The barrier between the first two is K = 0.113 MJ/m³. In our tests on insulators semilocal functionals have missed by as much as this K, so which direction is easiest is in some doubt.", "In meV per magnetic atom, the energy along a less that along c is made of −0.006 from spin–orbit coupling in second variation and +0.060 from the dipolar fields between the atoms (without a sample's shape). Half the change in each element's spin–orbit energy is Mn −0.007, Ti +0.000, O +0.001. That splits what two elements cause together equally between them, and would add up to the first part if second order were exact.", "Orbital moments projected on orthogonalised (Löwdin) atomic orbitals are all under 0.002 μB.", "The dipolar part is summed over the spin density of the run without spin–orbit coupling. It leaves out each atom's field on itself, taking an atom to be all the points that lie nearest to it. With touching spheres as the atoms, it would be +0.062 meV per magnetic atom, in place of +0.060.", "In its projected form, r²SCAN sees the spin density only along the direction that is being tested, so a tilt of the spins away from that direction has no exchange field.", "The finest k-mesh has 432 points, with a smearing of 0.05 eV. The directions are compared by their free energies at that smearing. The PAW data and the cutoff, of 594 eV, are the defaults of the DFT code.", "The remaining notes are on the crystal's structure and ground state.", "The crystal lies 86 meV per atom above another structure of this formula, a measured one (COD 9007384) in space group R-3.", "In rougher runs, whose k-points may differ, another magnetic order lies only 1.2 meV per Mn above the one that is given, and has a gap in r²SCAN+U that is about 0.4 eV wider."]}, "run_times": {"this_property": ["r²SCAN single point (20 atoms, 54 k-points, spin-polarised): 20 s on 4 vCPUs (Intel Xeon).", "NumPy and SciPy, dipolar sum over the spin density: 12 s on 4 vCPUs (Intel Xeon).", "r²SCAN single point with force-theorem magnetic anisotropy, continued from the converged state (20 atoms, 54 k-points, 432-point k-mesh for the non-self-consistent bands, spin-polarised): 4.5 min on 4 vCPUs (Intel Xeon).", "Together these used 20 vCPU-minutes."]}}